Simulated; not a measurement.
{"formula": "RbBa2V2F11", "space_group": "I4/mmm", "property": "refractive index and optical absorption", "method": {"name": "r²SCAN+U by independent particles, moved to HSE06's gap, without excitons, local fields, phonons or spin–orbit coupling", "program": "dft", "known_error": "We have no test on magnets, and in our tests on 54 other crystals with direct gaps over 1.2 eV, it missed the refractive index measured below the gap by 3% on average."}, "notes": ["In a magnet one shift for all transitions is crude, and those within an ion's own shell, which colour many such crystals, are missing.", "The onsets share the error of HSE06's gap. In our tests on 44 magnetic insulators of 3d metals, HSE06 missed the measured gap, mostly an edge of absorption, by 0.7 eV on average, and was usually too wide.", "Coordinates of k are in the reciprocal axes of the conventional cell.", "The remaining notes are on the crystal's structure and ground state.", "In our tests on five chlorides and bromides, the gap in r²SCAN with a U was up to 1.5 eV too narrow. We have tested no fluoride, whose gap may be several eV too narrow.", "r²SCAN+U can choose the wrong magnetic order, or give one to a crystal that really has none."], "structure": {"cell": {"a": 5.852, "c": 15.851}, "sites": [["Rb", "2a", 0, 0, 0], ["Ba", "4d", 0, 0.5, 0.25], ["V", "4e", 0, 0, 0.3772], ["F", "2b", 0, 0, 0.5], ["F", "4e", 0, 0, 0.2519], ["F", "16m", 0.2312, 0.2312, 0.3681]], "relaxed_in": "r²SCAN+U (U = 1 eV on V)", "starting_structure": "a calculated one, made by putting other elements into a structure from the Materials Project or the Crystallography Open Database and relaxing it with the learned potential PET-OMat"}, "values": {"refractive_index_at_long_wavelengths": 1.49, "electronic_permittivity": 2.22, "refractive_index_at_589_nm": 1.5, "refractive_index_at_589_nm_by_polarisation": {"across c": 1.51, "along c": 1.48}, "birefringence_at_long_wavelengths": 0.023, "birefringence_at_589_nm": 0.024, "abbe_number": 77, "onset_of_direct_absorption_at_1_per_μm_eV": 6.21, "onset_above_band_gap_eV": 2.66, "onset_of_direct_absorption_at_10_per_μm_eV": 6.24, "direct_absorption_at_589_nm_per_μm": 0, "efficiency_of_an_ideal_solar_cell_0.5_μm_thick_by_direct_absorption_percent": 0.0}, "ground_state": {"method": "r²SCAN+U", "program": "dft", "energy_above_hull_meV_per_atom": 17, "magnetic_order": "antiferromagnetic"}, "notes_on_the_results": {"notes": ["Every transition is moved up by 1.74 eV, which makes the least direct gap 3.56 eV, as in HSE06. That is also its band gap.", "The transition across r²SCAN+U's least direct gap, at the zone-boundary point k = (0, 0, 1), is forbidden or nearly so: its Kane energy 2|p|²/m is under 0.01 eV. No transition at that point up to 3.0 eV higher has a mean Kane energy of 1 eV.", "Direct absorption that is under 1 per μm, but can still matter in a thick piece, begins at the least direct gap of 3.56 eV.", "The polarisations' onsets lie close together: their spread, from where one reaches 1 per μm to where all do, is 0.05 eV.", "Up to 11 eV, the mean ε₂, smoothed by 0.1 eV, has peaks of 0.36 at 6.3 eV, 0.67 at 7.8 eV, 0.83 at 9.4 eV and 2.3 at 10.5 eV."]}, "run_times": {"this_property": ["HSE06 single point with band energies (16 atoms, 32 k-points, bands at 2 k-points, spin-polarised): 53 s on 16 vCPUs (AMD EPYC).", "r²SCAN+U single point with independent-particle optics (16 atoms, 147 k-points, 141 bands, k·p interpolation between the k-points, spin-polarised): 99 s on 16 vCPUs (AMD EPYC).", "r²SCAN+U single point with independent-particle optics (16 atoms, 147 k-points, 1 k-point for the optics, 45 empty bands, spin-polarised): 62 s on 16 vCPUs (AMD EPYC).", "Together these used 57 vCPU-minutes."]}}